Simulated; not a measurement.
{"formula": "YPu2Br6", "space_group": "C2/m", "property": "relaxed structure and formation energy", "method": {"name": "r²SCAN+rVV10", "program": "dft", "known_error": "On compounds of Pa to Cm in our tests, with or without rVV10, it missed over 50 measured formation enthalpies by 0.07 to 0.08 eV per atom and 147 volumes by 2.2% on average."}, "notes": ["A learned potential took the relaxation's first steps, and DFT finished it. No distortion of lower symmetry was looked for, except any that an order of spins or orbitals brings, so the crystal may be unstable against one.", "The values with spin–orbit coupling rest on a further run, with no atom moved and the spins started along c. All the others leave it out. With Pa to Cm we haven't tested the coupling's effect on the formation energy against measurement, and it can differ much between functionals and between programs.", "The hull is built from a list of measured and predicted phases of these elements, in the same method. Most of those were relaxed by a learned potential and then loosely by DFT, which in a few left the potential's cell as it was.", "In our tests the cohesive energies of 22 transition metals missed by 0.4 eV per atom on average, and a compound carries its elements' errors in proportion.", "In our tests the cohesive energies of Th to Cm missed by up to 1 eV per atom.", "The density takes Pu's mass number as 244.", "The states at the Fermi level are averaged over about 0.1 eV.", "A label such as Br1 counts that element's sites, in the structure's order.", "Our list of phases has no other structure of this formula, so none was compared.", "A partly filled 5f shell has several states in r²SCAN, and a calculation can end in one that is up to 0.1 eV per atom above the lowest, with another gap and another ranking of the magnetic orders. In our tests, r²SCAN's volumes for metals with moments on plutonium ran from 6% too small to 10% too large.", "The moments on plutonium are the spins alone, without the orbital moment, which opposes the spin and is usually as large or larger. The real moments on plutonium, and their order, may be quite different, and in many such metals they vanish. With five 5f electrons plutonium's real moment is about 1 μB at most, and with six it is zero, so a larger spin here doesn't mean a larger real moment.", "Plutonium has no stable isotope, so this crystal is radioactive.", "DFT can miss strong correlation in the 5f bands of plutonium, so the real states at the Fermi level may be quite different.", "Without a U, r²SCAN+rVV10 can turn an insulating oxide or halide with moments into a metal.", "r²SCAN+rVV10 can give a metal moments that are too large, or that the real one lacks, and can choose the wrong order."], "caution": "Some of these results are doubtful; see the notes after them.", "structure": {"cell": {"a": 15.566, "b": 3.847, "c": 9.714, "beta": 106.64}, "sites": [["Y", "2a", 0, 0, 0], ["Pu", "4i", 0.3202, 0, 0.6407], ["Br", "4i", 0.0231, 0, 0.2984], ["Br", "4i", 0.3207, 0, 0.337], ["Br", "4i", 0.3604, 0, 0.9706]], "relaxed_in": "r²SCAN+rVV10", "before_relaxation": {"source": "a calculated one from the Alexandria database", "space_group": "C2/m", "cell": {"a": 16.088, "b": 3.995, "c": 10.373, "beta": 111.54}, "sites": [["Y", "2a", 0, 0, 0], ["Pu", "4i", 0.3273, 0, 0.6514], ["Br", "4i", 0.0235, 0, 0.2861], ["Br", "4i", 0.3115, 0, 0.3594], ["Br", "4i", 0.3648, 0, 0.9623]]}}, "values": {"formation_energy_eV_per_atom": -1.816, "energy_above_hull_meV_per_atom": 43, "cohesive_energy_eV_per_atom": 4.11, "band_gap_eV": 0.0, "states_at_fermi_level_per_eV_per_atom": 0.53, "unenhanced_sommerfeld_coefficient_mJ_per_K2_per_mol_of_atoms": 1.26, "density_g_per_cm3": 6.3, "volume_Å3_per_atom": 30.96, "magnetic_order": "ferromagnetic", "kind_of_order_is_decided_in_this_method": false, "net_moment_μB_per_formula_unit": 12.29, "formation_energy_with_spin_orbit_eV_per_atom": -1.767, "band_gap_with_spin_orbit_eV": 0.0, "states_at_fermi_level_with_spin_orbit_per_eV_per_atom": 0.82, "dimensions_of_bonding": 2, "is_polar": false, "nearest_neighbours_Å": {"Y–Br": 2.82, "Pu–Br": 2.95}, "neighbours": {"Y": "6 Br (2 at 2.82 and 4 at 2.85 Å) [YBr₆ octahedron, angles 85 to 95°]", "Pu": "6 Br at 2.95 to 3.08 Å and 2 Pu at 3.54 Å [PuBr₆ octahedron, angles 79 to 107°]", "Br1": "1 Y at 2.82 Å and 2 Pu at 3.03 Å", "Br2": "3 Pu (1 at 2.95 and 2 at 2.97 Å)", "Br3": "2 Y at 2.85 Å and 1 Pu at 3.08 Å"}, "shortest_distances_of_other_pairs_Å": {"Y–Y": 3.85}, "lowest_mixture_of_other_formulas": [{"formula": "Pu3Br7", "space_group": "P6_3mc", "share_of_atoms": 0.556, "formation_energy_eV_per_atom": -1.907, "structure_is_from": "Alexandria"}, {"formula": "Y2Br5", "space_group": "P2_1/m", "share_of_atoms": 0.389, "formation_energy_eV_per_atom": -2.055, "structure_is_by_analogy": true}, {"formula": "Pu", "share_of_atoms": 0.056}], "energy_above_that_mixture_meV_per_atom": 43}, "notes_on_the_results": {"notes": ["Through its 6 Br, Y shares edges with 2 Y and 4 Pu. Through its 6 Br, Pu shares edges with 2 Y and 4 Pu.", "The strongest bonds, judged by their lengths, form layers, and the shortest contact between those is Br–Br at 3.78 Å.", "The formation energy is relative to hcp Y (ferromagnetic in r²SCAN+rVV10, unlike the real metal; the moments lower that metal by about 40 meV per Y atom), distorted δ-Pu (not its usual form, antiferromagnetic in r²SCAN+rVV10, unlike the real metal) and solid Br₂.", "The magnetic order is undecided, since the lowest states are too close to rank with confidence.", "Spin–orbit coupling's change in the states at the Fermi level is so large that it may come from a sharp peak in the density of states, and is then unreliable."]}, "run_times": {"relaxation_and_ground_state": ["The learned potential PET-OMat, first guess at the structure, which DFT may not use (9 atoms): 9 s on 4 vCPUs (Intel Xeon).", "r²SCAN+rVV10 single point, 5 runs (9 atoms, spin-polarised): from 65 s to 4.4 min (both of those: 60 k-points, light settings) on 4 vCPUs (Intel Xeon), summing to 11 min.", "r²SCAN+rVV10 single point, 18 runs (spin-polarised, light settings): from 21 s (9 atoms, 80 k-points) to 5.5 min (36 atoms, 24 k-points) on 16 vCPUs, summing to 26 min.", "r²SCAN+rVV10 relaxation, 5 runs (spin-polarised): from 2.5 min (9 atoms, 144 k-points, 6 steps) to 18 min (9 atoms, 120 k-points, 13 steps) on 16 vCPUs (Intel Xeon), summing to 31 min.", "r²SCAN+rVV10 single point with band energies, 2 runs (9 atoms, 392 k-points, spin-polarised): 1.8 min (bands at 101 k-points) and 2.0 min (bands at 277 k-points) on 16 vCPUs (Intel Xeon).", "r²SCAN+rVV10 single point with density of states (9 atoms, 60 k-points, 480-point k-mesh for the density of states, spin-polarised): 47 s on 16 vCPUs (Intel Xeon).", "r²SCAN+rVV10+SOC single point with density of states (9 atoms, 60 k-points, 480-point k-mesh for the density of states): 8.2 min on 16 vCPUs (Intel Xeon).", "Together these used 19 vCPU-hours."]}}